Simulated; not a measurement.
{"defect": "a vacancy of N", "place": "6.2 Å into the GaN from interface 2, the N face, (000-1), of GaN against Al₀.₅Ga₀.₅N", "stack": "Al₀.₅Ga₀.₅N on GaN(0001)", "series": ["the N vacancy in a stack of Al₀.₅Ga₀.₅N on GaN(0001), by its depth at interface 2, the N face, (000-1), of GaN against Al₀.₅Ga₀.₅N"], "model": "The clean cell has 320 atoms and is 12.7 × 11.0 Å in the plane. It repeats 13 Å of GaN and 13 Å of Al₀.₅Ga₀.₅N, with no vacuum. The cell is a coherent (0001) superlattice of 13 Å of GaN and 13 Å of Al₀.₅Ga₀.₅N, with GaN's r²SCAN lattice constant in the plane (a = 3.184 Å). The Al₀.₅Ga₀.₅N is stretched by 1.3%. An alloy is ordered, so that each site's four neighbours have their sublattice's mean composition, and its band edges differ somewhat from a random one's. The stack has no carriers to screen its interfaces' polarisation charges, so each layer has a field, and there is no electron gas. It was built from the ideal lattices, and r²SCAN relaxed its atoms and its period.", "method": "Plane-wave PAW DFT in our DFT code, with waves that fade out about a cutoff of 510 eV and end at 561, the one k-point (¼, ¼, ¼) and 0.01 eV of Gaussian smearing. The meta-GGA r²SCAN and the screened hybrid HSE06 each relaxed all the atoms, at a fixed lattice. The learned potential PET-MAD, which knows no charge, relaxed 86 starts near this site and proposed 30 forms. Rough neutral single points, and then the relaxed states' orbitals, suggested which charges could be stable with the Fermi level between about -0.2 and 3.5 eV on HSE06's scale below. No charge past ±4 was tried, nor past ±2 in a cell that differs from the clean one only by an O atom or an added H. r²SCAN relaxed the likeliest forms, and some that were built by rule, with the charge +3, +2, +1, 0, −1, −2, −3 or −4. In each charge that it held, it also relaxed any new form among the lowest two that another learned potential found from those forms and 32 or more distortions. That search had two rounds, whose starts and forms are counted together, repeats included. The second had more and other distortions, and handed up to twice as many forms to r²SCAN. HSE06 relaxed the lowest of them and further starts, with the charge +3, +2, +1, 0, −1 or −2. Each charge's lowest state was then solved again, in every functional, with a free spin and a search for lower electronic states. A charge counts only if it stays at the defect. Its periodic images are removed by this study's own solution of Komsa and Pasquarello's model, with a Gaussian charge and a fitted dipole between layers of calculated permittivity, lined up at the far atoms. As a check, HSE06 relaxed each state again in a cell of twice the area, without that search. A layer's band edges are calculated apart, in the same functional on a k-mesh, and lined up by the potential at its inner atoms. They are the bulk material's, and lack a thin layer's confinement, though a monolayer's are those of the lone sheet. A crystal's have r²SCAN's shift from spin–orbit coupling, which nothing else has, and a glass's lie in the tails of its bands. No energy has vibrations or temperature.", "known_errors": "Against 10 measured levels of dangling bonds at Si and SiC under SiO₂, HSE06 was 0.58 eV off on average (28% of the gap). That failed our check, as it did no better between like cases than predicting no change. On Si its +1/0 levels were on average 0.31 eV too low (28%), and its 0/−1 levels 0.13 eV too high (12%). On SiC those of a C adatom over a second-layer C, which may not be the measured centre, were 2.01 eV too high (62%). Against 46 measured levels of main-group defects in bulk crystals, placed in the middle of such stacks' channels, HSE06 gave a value for 43, and was 0.13 eV off on average (7% of the gap). That missed our marks, but beat predicting no change between like cases. Against 24 measured levels of transition metals placed likewise, HSE06 was 0.18 eV off on average (13% of the gap). That passed our check. Against 7 measured valence offsets of heterojunctions, HSE06 was 0.12 eV off on average (23% of their size). That missed our marks, but beat predicting no change between like cases. HSE06's isotropic hyperfine couplings were a median of 22% from 9 measured ones. That missed our marks, but beat predicting no change between like cases. A 4×4 k-mesh moved r²SCAN's formation energies of seven defects by up to 0.03 eV (about 1%) in a stack on Si that is 12 Å wide, and a Si vacancy's by 0.18 eV (about 5%) in one of 11 Å. The search for forms had one round unless the method says two, and it can miss a lower one, above all in a glass. After one round, a harder search put some charge over 0.1 eV lower in r²SCAN in 18 of 70 random defects, by 0.55 eV on average (19% of those formation energies) and up to 1.3. After two, a third round did so in 8 of 50 others, by 0.47 eV on average (23% of those formation energies) and up to 1.0. A state with fewer than two unpaired electrons had our DFT code's light search for lower electronic states, and its standard one lowered none of 180 such states. In 139 defects, VASP's r²SCAN levels on the same structures differed by 0.02 eV on average (0.8% of the first layer's HSE06 gap).", "conventions": "Edges, levels and orbitals count from each functional's own valence edge of GaN, where that layer comes nearest to the defect. A formation energy has the Fermi level there, and exchanges atoms with N₂ molecules. Atoms keep their numbers in the clean stack. The near atoms' places count from the defect's centre, with z across the layers. Each is at its periodic image nearest that, so a bond may cross the cell's edge. An IAO charge is an atom's charge in our DFT code's intrinsic atomic orbitals. A distortion includes any shift of whole layers against each other, which so small a cell can exaggerate.", "the_site_in_the_clean_stack_in_HSE06": {"atoms": [{"atom": "N65", "bonds_angstrom": ["Ga 1.944", "Ga 1.944", "Ga 1.945", "Ga 1.958"], "bond_angles_degrees": [109.0, 109.0, 109.0, 109.9, 109.9, 110.0], "iao_charge": -0.85}], "distances_between_its_neighbours_angstrom": [3.18, 3.18, 3.18, 3.18, 3.18, 3.18]}, "band_edges_eV": {"HSE06": {"GaN": {"valence": 0.0, "conduction": 3.21}, "Al₀.₅Ga₀.₅N": {"valence": -0.22, "conduction": 3.92}}, "HISS": {"GaN": {"valence": 0.0, "conduction": 4.06}, "Al₀.₅Ga₀.₅N": {"valence": -0.26, "conduction": 4.8}}, "TASK": {"GaN": {"valence": 0.0, "conduction": 3.11}, "Al₀.₅Ga₀.₅N": {"valence": -0.23, "conduction": 3.94}}, "r²SCAN": {"GaN": {"valence": 0.0, "conduction": 2.36}, "Al₀.₅Ga₀.₅N": {"valence": -0.22, "conduction": 3.13}}, "G₀W₀ from HSE06, in the bulk crystal, on HSE06's scale, with no like correction to the defect's levels": {"known_error": "G₀W₀'s edges aren't shown to be better than the hybrids'. It has no vertex terms or vibrations, its gap of Si is 1.41 eV, or 26% over the 1.12 measured at room temperature, and a start from r²SCAN made seven crystals' gaps 6 to 15% narrower.", "GaN": {"valence": -0.8, "conduction": 3.11}, "Al₀.₅Ga₀.₅N": {"valence": -1.09, "conduction": 3.9}}}, "lowest held charges as the Fermi level rises through the gap of GaN": {"HSE06": ["+3", "+1", "0", "−1"], "HISS": ["+3", "+1", "0", "−1"], "TASK": ["+1", "0", "−1"], "r²SCAN": ["+1"]}, "charge_transition_levels": [{"charges": "+3/+2", "eV": {"HSE06": 0.5, "HISS": 0.9, "TASK": 0.03, "r²SCAN": -0.09}, "against GaN": {"in the gap": ["HSE06", "HISS", "TASK"], "under the valence edge": ["r²SCAN"]}, "in_HSE06": {"both_charges_can_be_the_lowest": false, "mass_weighted_distortion_angstrom_root_u": 3.9, "from the edges of GaN, eV": {"over_valence": 0.5, "under_conduction": 2.71}, "from the edges of Al₀.₅Ga₀.₅N, eV": {"over_valence": 0.72, "under_conduction": 3.42}, "at the fixed atoms of charge +3": {"vertical_level_eV": 1.44, "relaxation_energy_eV": 0.94}, "at the fixed atoms of charge +2": {"vertical_level_eV": -0.35, "relaxation_energy_eV": 0.85}, "eV in a cell of twice the area": 0.48}}, {"charges": "+3/+1", "eV": {"HSE06": 0.45, "HISS": 0.87, "TASK": -0.05, "r²SCAN": -0.11}, "against GaN": {"in the gap": ["HSE06", "HISS"], "under the valence edge": ["TASK", "r²SCAN"]}, "in_HSE06": {"both_charges_can_be_the_lowest": true, "mass_weighted_distortion_angstrom_root_u": 7.5, "from the edges of GaN, eV": {"over_valence": 0.45, "under_conduction": 2.76}, "from the edges of Al₀.₅Ga₀.₅N, eV": {"over_valence": 0.68, "under_conduction": 3.47}, "eV in a cell of twice the area": 0.44}}, {"charges": "+2/+1", "eV": {"HSE06": 0.41, "HISS": 0.85, "TASK": -0.13, "r²SCAN": -0.12}, "against GaN": {"in the gap": ["HSE06", "HISS"], "under the valence edge": ["TASK", "r²SCAN"]}, "in_HSE06": {"both_charges_can_be_the_lowest": false, "mass_weighted_distortion_angstrom_root_u": 3.6, "from the edges of GaN, eV": {"over_valence": 0.41, "under_conduction": 2.8}, "from the edges of Al₀.₅Ga₀.₅N, eV": {"over_valence": 0.63, "under_conduction": 3.51}, "at the fixed atoms of charge +2": {"vertical_level_eV": 1.34, "relaxation_energy_eV": 0.94}, "at the fixed atoms of charge +1": {"vertical_level_eV": -0.4, "relaxation_energy_eV": 0.81}, "eV in a cell of twice the area": 0.39}}, {"charges": "+1/0", "eV": {"HSE06": 3.12, "HISS": 3.62, "TASK": 2.7, "r²SCAN": 2.45}, "against GaN": {"in the gap": ["HSE06", "HISS", "TASK"], "over the conduction edge": ["r²SCAN"]}, "in_HSE06": {"both_charges_can_be_the_lowest": true, "mass_weighted_distortion_angstrom_root_u": 3.2, "from the edges of GaN, eV": {"over_valence": 3.12, "under_conduction": 0.09}, "from the edges of Al₀.₅Ga₀.₅N, eV": {"over_valence": 3.34, "under_conduction": 0.81}, "at the fixed atoms of charge +1": {"vertical_level_eV": 3.73, "relaxation_energy_eV": 0.61}, "at the fixed atoms of charge 0": {"vertical_level_eV": 2.3, "relaxation_energy_eV": 0.81}, "eV in a cell of twice the area": 3.12}}, {"charges": "0/−1", "eV": {"HSE06": 3.18, "HISS": 3.68, "TASK": 2.73, "r²SCAN": 2.6}, "against GaN": {"in the gap": ["HSE06", "HISS", "TASK"], "over the conduction edge": ["r²SCAN"]}, "in_HSE06": {"both_charges_can_be_the_lowest": true, "mass_weighted_distortion_angstrom_root_u": 3.0, "from the edges of GaN, eV": {"over_valence": 3.18, "under_conduction": 0.03}, "from the edges of Al₀.₅Ga₀.₅N, eV": {"over_valence": 3.4, "under_conduction": 0.74}, "at the fixed atoms of charge 0": {"vertical_level_eV": 3.85, "relaxation_energy_eV": 0.67}, "at the fixed atoms of charge −1": {"vertical_level_eV": 2.42, "relaxation_energy_eV": 0.76}, "eV in a cell of twice the area": 3.2}}], "U = E(q+1) + E(q−1) − 2E(q), in eV, by q": {"+2": {"HSE06": -0.09, "HISS": -0.06, "TASK": -0.16, "r²SCAN": -0.03}, "+1": {"HSE06": 2.71, "HISS": 2.78, "TASK": 2.83, "r²SCAN": 2.57}, "0": {"HSE06": 0.06, "HISS": 0.05, "TASK": 0.04, "r²SCAN": 0.15}}, "charge_states": [{"charge": "+3", "formation_energy_eV": {"HSE06": 0.17, "HISS": -0.66, "r²SCAN": 2.04}, "in_HSE06": {"net_spin_moment_mu_B": 0, "atoms": [{"atom": "Ga89", "bonds_angstrom": {"N78": 1.861, "N69": 1.861, "N105": 1.869}, "bond_angles_degrees": [118.0, 118.2, 119.1], "iao_charge": 0.88, "iao_charge_in_the_clean_stack": 0.85}, {"atom": "Ga93", "bonds_angstrom": {"N74": 1.86, "N71": 1.862, "N109": 1.869}, "bond_angles_degrees": [118.0, 118.2, 119.2], "iao_charge": 0.88, "iao_charge_in_the_clean_stack": 0.85}, {"atom": "Ga85", "bonds_angstrom": {"N73": 1.861, "N79": 1.863, "N101": 1.871}, "bond_angles_degrees": [118.1, 118.1, 119.2], "iao_charge": 0.88, "iao_charge_in_the_clean_stack": 0.85}, {"atom": "Ga49", "bonds_angstrom": {"N45": 1.865, "N37": 1.866, "N41": 1.866}, "bond_angles_degrees": [119.5, 119.6, 119.9], "iao_charge": 0.88, "iao_charge_in_the_clean_stack": 0.85}], "distances_across_the_defect_angstrom": {"Ga89–Ga93": 3.87, "Ga89–Ga85": 3.88, "Ga93–Ga85": 3.88, "Ga89–Ga49": 3.96, "Ga93–Ga49": 3.96, "Ga85–Ga49": 3.96}, "largest_move_of_a_host_atom_angstrom": {"within 5 Å": 0.55, "beyond": 0.11}, "localised_orbitals": [{"eV": 1.34, "spin": "both", "filling": 0.0, "share_on_the_near_atoms": 0.86, "largest_shares": {"Ga93": 0.15, "Ga89": 0.15, "Ga85": 0.15, "Ga49": 0.08}}, {"eV": 3.75, "spin": "both", "filling": 0.0, "share_on_the_near_atoms": 0.55, "largest_shares": {"Ga93": 0.16, "Ga85": 0.07, "Ga89": 0.07, "N71": 0.04}}, {"eV": 3.86, "spin": "both", "filling": 0.0, "share_on_the_near_atoms": 0.61, "largest_shares": {"Ga89": 0.16, "Ga85": 0.13, "N79": 0.04, "N78": 0.04}}], "included_correction_for_periodic_images_eV": 0.82, "near_atoms_angstrom": {"Ga89": [0.0, 2.24, 0.76], "Ga93": [1.94, -1.12, 0.76], "Ga85": [-1.94, -1.12, 0.76], "Ga49": [0.0, 0.0, -2.51], "N109": [1.6, -0.92, 2.59], "N105": [0.0, 1.84, 2.59], "N101": [-1.6, -0.92, 2.59], "N74": [3.19, 0.01, -0.02], "N73": [-3.19, 0.01, -0.02], "N78": [1.6, 2.76, -0.02], "N69": [-1.61, 2.76, -0.02], "N71": [1.59, -2.77, -0.02], "N79": [-1.59, -2.77, -0.02], "N37": [-1.61, -0.93, -2.61], "N45": [1.61, -0.93, -2.62], "N41": [0.0, 1.86, -2.62], "Ga113": [0.0, 0.0, 3.23]}}, "change of HSE06's formation energy in a cell of twice the area, eV": 0.04}, {"charge": "+2", "formation_energy_eV": {"HSE06": 0.67, "HISS": 0.25, "r²SCAN": 1.95}, "in_HSE06": {"net_spin_moment_mu_B": 1, "atoms": [{"atom": "Ga89", "bonds_angstrom": {"N78": 1.892, "N69": 1.892, "N105": 1.899}, "bond_angles_degrees": [114.4, 114.5, 115.0], "iao_charge": 0.77, "iao_charge_in_the_clean_stack": 0.85}, {"atom": "Ga93", "bonds_angstrom": {"N74": 1.891, "N71": 1.893, "N109": 1.899}, "bond_angles_degrees": [114.3, 114.5, 115.1], "iao_charge": 0.77, "iao_charge_in_the_clean_stack": 0.85}, {"atom": "Ga85", "bonds_angstrom": {"N73": 1.892, "N79": 1.893, "N101": 1.901}, "bond_angles_degrees": [114.5, 114.5, 115.1], "iao_charge": 0.78, "iao_charge_in_the_clean_stack": 0.85}, {"atom": "Ga49", "bonds_angstrom": {"N37": 1.879, "N45": 1.879, "N41": 1.88}, "bond_angles_degrees": [117.1, 117.1, 117.4], "iao_charge": 0.82, "iao_charge_in_the_clean_stack": 0.85}], "distances_across_the_defect_angstrom": {"Ga89–Ga93": 3.51, "Ga89–Ga85": 3.51, "Ga93–Ga85": 3.51, "Ga89–Ga49": 3.6, "Ga93–Ga49": 3.6, "Ga85–Ga49": 3.61}, "largest_move_of_a_host_atom_angstrom": {"within 5 Å": 0.32, "beyond": 0.02}, "hirshfeld_spins": {"Ga89": 0.15, "Ga93": 0.15, "Ga85": 0.15, "Ga49": 0.1}, "hyperfine_couplings_MHz": [{"atom": "Ga89", "isotope": "Ga-69", "isotropic": 72.8, "principal_values": [42.5, 42.7, 133.2]}, {"atom": "Ga93", "isotope": "Ga-69", "isotropic": 71.8, "principal_values": [41.7, 41.7, 132.1]}, {"atom": "Ga85", "isotope": "Ga-69", "isotropic": 69.3, "principal_values": [39.8, 40.0, 128.2]}, {"atom": "Ga49", "isotope": "Ga-69", "isotropic": -29.5, "principal_values": [-44.6, -44.6, 0.7]}], "localised_orbitals": [{"eV": -0.16, "spin": "up", "filling": 1.0, "share_on_the_near_atoms": 0.81, "largest_shares": {"Ga89": 0.14, "Ga93": 0.14, "Ga85": 0.13, "Ga49": 0.08}}, {"eV": 1.19, "spin": "down", "filling": 0.0, "share_on_the_near_atoms": 0.85, "largest_shares": {"Ga89": 0.15, "Ga93": 0.15, "Ga85": 0.15, "Ga49": 0.1}}, {"eV": 3.32, "spin": "up", "filling": 0.0, "share_on_the_near_atoms": 0.46, "largest_shares": {"Ga85": 0.13, "Ga89": 0.1, "N79": 0.04, "N78": 0.03}}, {"eV": 3.49, "spin": "up", "filling": 0.0, "share_on_the_near_atoms": 0.75, "largest_shares": {"Ga93": 0.24, "Ga89": 0.13, "Ga85": 0.07, "N71": 0.06}}], "included_correction_for_periodic_images_eV": 0.37, "near_atoms_angstrom": {"Ga89": [0.0, 2.03, 0.7], "Ga93": [1.76, -1.01, 0.7], "Ga85": [-1.76, -1.02, 0.7], "Ga49": [0.0, 0.0, -2.28], "N109": [1.59, -0.92, 2.59], "N105": [0.0, 1.84, 2.59], "N101": [-1.59, -0.92, 2.59], "N74": [3.18, 0.01, -0.02], "N78": [1.6, 2.75, -0.02], "N69": [-1.6, 2.75, -0.01], "N73": [-3.18, 0.01, -0.02], "N71": [1.58, -2.76, -0.01], "N79": [-1.58, -2.76, -0.02], "N37": [-1.6, -0.92, -2.59], "N45": [1.6, -0.93, -2.6], "N41": [0.0, 1.85, -2.6], "Ga113": [0.0, 0.0, 3.23]}}, "change of HSE06's formation energy in a cell of twice the area, eV": 0.02}, {"charge": "+1", "formation_energy_eV": {"HSE06": 1.07, "HISS": 1.09, "r²SCAN": 1.83}, "in_HSE06": {"net_spin_moment_mu_B": 0, "atoms": [{"atom": "Ga89", "bonds_angstrom": {"N78": 1.929, "N69": 1.929, "N105": 1.937}, "bond_angles_degrees": [109.8, 109.9, 110.3], "iao_charge": 0.69, "iao_charge_in_the_clean_stack": 0.85}, {"atom": "Ga93", "bonds_angstrom": {"N74": 1.929, "N71": 1.929, "N109": 1.937}, "bond_angles_degrees": [109.8, 109.9, 110.5], "iao_charge": 0.69, "iao_charge_in_the_clean_stack": 0.85}, {"atom": "Ga85", "bonds_angstrom": {"N73": 1.929, "N79": 1.929, "N101": 1.938}, "bond_angles_degrees": [110.0, 110.0, 110.6], "iao_charge": 0.69, "iao_charge_in_the_clean_stack": 0.85}, {"atom": "Ga49", "bonds_angstrom": {"N37": 1.911, "N45": 1.912, "N41": 1.912}, "bond_angles_degrees": [112.4, 112.4, 112.6], "iao_charge": 0.74, "iao_charge_in_the_clean_stack": 0.85}], "distances_across_the_defect_angstrom": {"Ga89–Ga93": 3.2, "Ga89–Ga85": 3.2, "Ga93–Ga85": 3.21, "Ga89–Ga49": 3.26, "Ga93–Ga49": 3.26, "Ga85–Ga49": 3.27}, "largest_move_of_a_host_atom_angstrom": {"within 5 Å": 0.09, "beyond": 0.01}, "localised_orbitals": [{"eV": -0.2, "spin": "both", "filling": 1.0, "share_on_the_near_atoms": 0.76, "largest_shares": {"Ga89": 0.11, "Ga93": 0.11, "Ga85": 0.11, "Ga49": 0.09}}, {"eV": 3.56, "spin": "both", "filling": 0.0, "share_on_the_near_atoms": 0.49, "largest_shares": {"Ga85": 0.13, "Ga89": 0.09, "Ga93": 0.04, "Ga49": 0.04}}, {"eV": 3.66, "spin": "both", "filling": 0.0, "share_on_the_near_atoms": 0.71, "largest_shares": {"Ga49": 0.24, "Ga85": 0.08, "Ga89": 0.07, "N45": 0.05}}, {"eV": 3.72, "spin": "both", "filling": 0.0, "share_on_the_near_atoms": 0.75, "largest_shares": {"Ga93": 0.24, "Ga89": 0.13, "Ga85": 0.07, "N71": 0.06}}], "included_correction_for_periodic_images_eV": 0.1, "near_atoms_angstrom": {"Ga89": [0.0, 1.84, 0.64], "Ga93": [1.6, -0.92, 0.64], "Ga85": [-1.61, -0.93, 0.64], "Ga49": [0.0, 0.0, -2.05], "N105": [0.0, 1.83, 2.57], "N109": [1.58, -0.91, 2.57], "N101": [-1.58, -0.91, 2.58], "N69": [-1.58, 2.74, -0.01], "N78": [1.58, 2.74, -0.01], "N71": [1.58, -2.74, -0.01], "N37": [-1.59, -0.92, -2.58], "N74": [3.16, 0.0, -0.01], "N79": [-1.58, -2.74, -0.01], "N73": [-3.17, 0.0, -0.01], "N41": [0.0, 1.84, -2.59], "N45": [1.59, -0.92, -2.59], "Ga113": [0.0, 0.0, 3.24]}}, "change of HSE06's formation energy in a cell of twice the area, eV": 0.01}, {"charge": "0", "formation_energy_eV": {"HSE06": 4.19, "HISS": 4.72, "r²SCAN": 4.27}, "in_HSE06": {"net_spin_moment_mu_B": 1, "atoms": [{"atom": "Ga89", "bonds_angstrom": {"N78": 1.949, "N105": 1.959, "N69": 1.994}, "bond_angles_degrees": [105.2, 106.0, 111.2], "iao_charge": 0.61, "iao_charge_in_the_clean_stack": 0.85}, {"atom": "Ga93", "bonds_angstrom": {"N74": 1.948, "N109": 1.959, "N71": 1.996}, "bond_angles_degrees": [105.1, 106.0, 110.9], "iao_charge": 0.62, "iao_charge_in_the_clean_stack": 0.85}, {"atom": "Ga85", "bonds_angstrom": {"N73": 1.946, "N79": 1.947, "N101": 2.007}, "bond_angles_degrees": [105.7, 105.9, 110.7], "iao_charge": 0.62, "iao_charge_in_the_clean_stack": 0.85}, {"atom": "Ga49", "bonds_angstrom": {"N37": 1.94, "N45": 1.96, "N41": 1.963}, "bond_angles_degrees": [105.0, 110.6, 110.6], "iao_charge": 0.63, "iao_charge_in_the_clean_stack": 0.85}], "distances_across_the_defect_angstrom": {"Ga89–Ga93": 2.92, "Ga85–Ga49": 2.95, "Ga93–Ga85": 3.13, "Ga89–Ga85": 3.15, "Ga93–Ga49": 3.17, "Ga89–Ga49": 3.18}, "largest_move_of_a_host_atom_angstrom": {"within 5 Å": 0.15, "beyond": 0.04}, "hirshfeld_spins": {"Ga49": 0.15, "Ga89": 0.14, "Ga93": 0.13, "Ga85": 0.12}, "hyperfine_couplings_MHz": [{"atom": "Ga49", "isotope": "Ga-69", "isotropic": 766.1, "principal_values": [729.3, 732.8, 836.3]}, {"atom": "Ga89", "isotope": "Ga-69", "isotropic": 766.1, "principal_values": [731.0, 732.2, 835.1]}, {"atom": "Ga85", "isotope": "Ga-69", "isotropic": 666.7, "principal_values": [636.3, 636.8, 726.9]}, {"atom": "Ga93", "isotope": "Ga-69", "isotropic": 654.5, "principal_values": [622.6, 622.9, 718.1]}], "localised_orbitals": [{"eV": -0.26, "spin": "up", "filling": 1.0, "share_on_the_near_atoms": 0.5, "largest_shares": {"Ga93": 0.07, "Ga89": 0.06, "Ga85": 0.06, "Ga49": 0.06}}, {"eV": 0.02, "spin": "down", "filling": 1.0, "share_on_the_near_atoms": 0.75, "largest_shares": {"Ga93": 0.11, "Ga85": 0.11, "Ga89": 0.1, "Ga49": 0.09}}, {"eV": 2.53, "spin": "up", "filling": 1.0, "share_on_the_near_atoms": 0.83, "largest_shares": {"Ga49": 0.14, "Ga89": 0.14, "Ga93": 0.13, "Ga85": 0.12}}, {"eV": 3.72, "spin": "down", "filling": 0.0, "share_on_the_near_atoms": 0.63, "largest_shares": {"Ga89": 0.11, "Ga85": 0.1, "Ga49": 0.1, "Ga93": 0.09}}, {"eV": 3.95, "spin": "up", "filling": 0.0, "share_on_the_near_atoms": 0.35, "largest_shares": {"Ga49": 0.08, "Ga85": 0.06, "Ga93": 0.03, "N101": 0.03}}, {"eV": 4.04, "spin": "down", "filling": 0.0, "share_on_the_near_atoms": 0.39, "largest_shares": {"Ga49": 0.1, "Ga93": 0.05, "Ga85": 0.04, "Ga89": 0.03}}], "included_correction_for_periodic_images_eV": 0.0, "near_atoms_angstrom": {"Ga85": [-1.55, -0.9, 0.51], "Ga93": [1.57, -0.78, 0.67], "Ga89": [0.11, 1.76, 0.68], "Ga49": [-0.1, -0.06, -1.92], "N101": [-1.56, -0.9, 2.51], "N71": [1.57, -2.67, 0.02], "N69": [-1.52, 2.7, 0.02], "N41": [-0.01, 1.79, -2.56], "N45": [1.55, -0.91, -2.57], "N73": [-3.19, 0.0, -0.02], "N79": [-1.6, -2.78, -0.02], "N74": [3.21, 0.02, 0.0], "N109": [1.61, -0.91, 2.63], "N105": [0.01, 1.85, 2.63], "N78": [1.63, 2.78, 0.0], "Ga113": [0.01, 0.01, 3.23], "N37": [-1.66, -0.96, -2.65]}}, "change of HSE06's formation energy in a cell of twice the area, eV": 0.01}, {"charge": "−1", "formation_energy_eV": {"HSE06": 7.37, "HISS": 8.39, "r²SCAN": 6.87}, "in_HSE06": {"net_spin_moment_mu_B": 0, "atoms": [{"atom": "Ga89", "bonds_angstrom": {"N78": 1.972, "N105": 1.984, "N69": 2.077, "Ga93": 2.663}, "bond_angles_degrees": [98.0, 98.2, 101.0, 101.8, 111.9, 144.8], "iao_charge": 0.54, "iao_charge_in_the_clean_stack": 0.85}, {"atom": "Ga93", "bonds_angstrom": {"N74": 1.969, "N109": 1.985, "N71": 2.084, "Ga89": 2.663}, "bond_angles_degrees": [97.7, 98.2, 100.6, 101.8, 111.5, 145.6], "iao_charge": 0.54, "iao_charge_in_the_clean_stack": 0.85}, {"atom": "Ga85", "bonds_angstrom": {"N73": 1.967, "N79": 1.969, "N101": 2.105, "Ga49": 2.67}, "bond_angles_degrees": [97.8, 98.3, 101.2, 101.4, 110.3, 145.8], "iao_charge": 0.55, "iao_charge_in_the_clean_stack": 0.85}, {"atom": "Ga49", "bonds_angstrom": {"N37": 1.97, "N45": 2.01, "N41": 2.016, "Ga85": 2.67}, "bond_angles_degrees": [81.6, 99.1, 109.1, 109.1, 127.0, 127.0], "iao_charge": 0.54, "iao_charge_in_the_clean_stack": 0.85}], "distances_across_the_defect_angstrom": {"Ga89–Ga93": 2.66, "Ga85–Ga49": 2.67, "Ga93–Ga85": 3.09, "Ga89–Ga85": 3.11, "Ga93–Ga49": 3.13, "Ga89–Ga49": 3.15}, "new_bonds_angstrom": {"Ga49–Ga85": 2.67, "Ga89–Ga93": 2.66}, "largest_move_of_a_host_atom_angstrom": {"within 5 Å": 0.3, "beyond": 0.07}, "localised_orbitals": [{"eV": 0.06, "spin": "both", "filling": 1.0, "share_on_the_near_atoms": 0.56, "largest_shares": {"Ga93": 0.07, "Ga85": 0.06, "Ga89": 0.06, "Ga49": 0.06}}, {"eV": 2.64, "spin": "both", "filling": 1.0, "share_on_the_near_atoms": 0.84, "largest_shares": {"Ga49": 0.14, "Ga89": 0.13, "Ga93": 0.13, "Ga85": 0.13}}, {"eV": 4.75, "spin": "both", "filling": 0.0, "share_on_the_near_atoms": 0.58, "largest_shares": {"Ga89": 0.12, "Ga93": 0.11, "Ga85": 0.06, "Ga49": 0.05}}, {"eV": 4.92, "spin": "both", "filling": 0.0, "share_on_the_near_atoms": 0.44, "largest_shares": {"Ga85": 0.1, "Ga49": 0.08, "Ga93": 0.04, "Ga89": 0.04}}], "included_correction_for_periodic_images_eV": 0.08, "near_atoms_angstrom": {"Ga85": [-1.51, -0.88, 0.36], "Ga93": [1.55, -0.63, 0.71], "Ga89": [0.23, 1.68, 0.72], "Ga49": [-0.19, -0.12, -1.83], "N101": [-1.53, -0.89, 2.46], "N71": [1.56, -2.61, 0.04], "N69": [-1.47, 2.66, 0.04], "N41": [-0.01, 1.76, -2.55], "N45": [1.52, -0.9, -2.55], "Ga113": [0.03, 0.02, 3.22], "N73": [-3.22, 0.0, -0.04], "N79": [-1.62, -2.81, -0.04], "N74": [3.26, 0.04, 0.0], "N109": [1.64, -0.91, 2.68], "N105": [0.03, 1.88, 2.68], "N78": [1.67, 2.82, 0.0], "N37": [-1.72, -1.0, -2.71]}}, "change of HSE06's formation energy in a cell of twice the area, eV": 0.03}], "to_add_to_HSE06's_formation_energies_eV": {"with N from GaN that is in equilibrium with the element Ga": -1.12}, "charges_tried_and_not_held": {"HSE06": {"−2": "an electron lay in the stack's own empty states, wholly or in part"}, "r²SCAN": {"−3": "an electron lay in the stack's own empty states, wholly or in part", "−4": "an electron lay in the stack's own empty states, wholly or in part"}}, "agreement_of_the_functionals": {"formation_energies_of_one_sign": "4 of 5"}, "run_times": ["r²SCAN relaxation in our DFT code, 17 runs (319 to 320 atoms): 85 to 728 s each on 16 vCPUs (AMD EPYC, Intel Xeon).", "search of the defect's forms with the learned potential PET-MAD, 2 runs (319 atoms): 202 to 379 s each on 16 vCPUs (AMD EPYC, Intel Xeon).", "r²SCAN single point with a search for lower states in our DFT code, 6 runs (319 to 320 atoms): 108 to 467 s each on 32 vCPUs (AMD EPYC, Intel Xeon).", "r²SCAN rough single points on the proposed forms in our DFT code, 8 runs (319 atoms): 143 to 325 s each on 16 vCPUs (AMD EPYC, Intel Xeon, Intel Xeon 6975P-C, Intel Xeon Platinum 8488C).", "r²SCAN relaxation in our DFT code, 15 runs (319 atoms): 204 to 1,227 s each on 32 vCPUs (AMD EPYC, Intel Xeon).", "relaxations with a learned potential, and not DFT, 10 runs (319 atoms): 6 to 13 s each on one shared H100.", "HSE06 relaxation in our DFT code, 7 runs (319 to 320 atoms): 244 to 1,705 s each on 32 vCPUs (AMD EPYC, AMD EPYC 9755, Intel Xeon).", "HSE06 single point with a search for lower states in our DFT code (320 atoms): 49 s on one H200.", "HSE06 single point with a search for lower states in our DFT code, 13 runs (319 atoms): 47 to 78 s each on one H100.", "HISS single point with a search for lower states in our DFT code, 5 runs (319 atoms): 60 to 88 s each on one H100.", "HISS single point with a search for lower states in our DFT code (320 atoms): 75 s on one H200.", "TASK single point with a search for lower states in our DFT code, 5 runs (319 atoms): 16 to 23 s each on one H100.", "TASK single point with a search for lower states in our DFT code (320 atoms): 121 s on 32 vCPUs (AMD EPYC).", "HSE06 relaxation in our DFT code (640 atoms): 41 s on one H200.", "HSE06 relaxation in our DFT code, 5 runs (639 atoms): 47 to 105 s each on one H100."]}